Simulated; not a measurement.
{"material": "SrTiO₃/NaTa₀.₂₅Sb₀.₇₅O₃ on NaTa₀.₂₅Sb₀.₇₅O₃(001)", "family": "junctions of perovskite oxides", "design": {"substrate": "NaTa0.25Sb0.75O3", "face": "001", "first": "SrTiO3", "second": "NaTa0.25Sb0.75O3"}, "junction": "SrTiO₃/NaTa₀.₂₅Sb₀.₇₅O₃ on NaTa₀.₂₅Sb₀.₇₅O₃(001)", "structure": "perovskite", "substrate": "NaTa₀.₂₅Sb₀.₇₅O₃", "face": "(001)", "method": {"program": "dft", "version": "0.2.0 for most permittivities and relaxations of superlattices", "settings": "PAW at 520 eV. Each layer is relaxed in r²SCAN as a strained bulk crystal. Its band edges are those of a dielectric-dependent hybrid, which is PBE0 with its share of exact exchange set once to the inverse of the layer's electronic permittivity in r²SCAN. r²SCAN adds the shifts from a finer k-mesh and from spin–orbit coupling. The potentials at the atoms of an r²SCAN superlattice line up the two layers, whose middles are held while the interfaces relax, and the barriers are the mean of its two interfaces'."}, "check_against_measurements": {"summary": "The barrier for holes was compared with five measured junctions (Schafranek et al., 2011; Treske et al., 2015; Baniecki et al., 2017; Kim et al., 2019; Hoffmann et al., 2026), which are too few for a verdict. Two of the five are photoemission values that their authors think 0.3 and 0.4 eV too small, and two more junctions were left out since laboratories disagree. Its mean error was 0.58 eV in a value, more than the measured values' mean size of 0.34 eV, and 0.43 eV in a change between two junctions, which beats predicting no change (0.73 eV) only through one of the five. Two barriers calculated as 1.1 eV were measured as 0.16 and 0.30 eV, and one calculated as −0.54 eV as 0.15 eV. HSE06, which hadn't been chosen beforehand, did better on the same five, with 0.37 eV in a value and 0.16 eV in a change. The barrier for electrons did worse than predicting no change, with a mean error of 1.2 eV on six junctions, whose values were derived from valence offsets and gaps, or from tunnelling fits that their authors call underestimates (Kim et al., 2017 and 2019; Cho et al., 2021). Alloys and the gaps are unchecked.", "properties": {"barrier for holes": {"bar": "missed, with too few cases, an error in a change of 0.43 eV, against a bar of 0.35 and 0.73 for predicting no change, and an error in a value of 0.58 eV, against a bar of 0.17", "least_change_taken_as_resolved": "0.75 eV"}}, "failed": {"barrier for electrons": "an error in a change of 0.83 eV, against a bar of 0.13 and 0.27 for predicting no change"}}, "warnings": "An alloy is one small ordered cell, the interfaces are undoped, and the atoms don't vibrate. Whether a layer could be grown, or would relax its strain, separate or take another structure, is untested. Each bulk layer keeps a centre of inversion, so a ferroelectric is calculated unpolarised. The superlattice's free planes can polarise. In five junctions with a titanate, barring their moves in the plane changed the r²SCAN line-up by up to 0.05 eV. Relaxed in the DFT code's r²SCAN, eleven alloys' lattice constants lay from 0.1% below to 0.8% above the interpolated ones, so an alloy's strains can be out by that much. Two B cations in equal amounts are in rock-salt order, whose gap may be far from a random alloy's. The layers share an AO plane at one interface and a BO₂ plane at the other, and the barriers are the mean of the two. Those planes leave no charge even where the cations' valences differ, so any electron gas is left out.", "definitions": "The barrier for electrons is the second layer's conduction edge less the first's, and that for holes is the first's valence edge less the second's. Of the four methods, the last is the result, and the only one that the check against measurements speaks of. The substrate only sets the lattice in the plane. Strain is positive under tension, against a lattice that in an alloy is interpolated linearly between calculated ones.", "barriers_from_the_first_layer_into_the_second_eV": {"r²SCAN": {"electrons": -0.011, "holes": 0.501}, "HSE06": {"electrons": -0.23, "holes": 0.637}, "dielectric-dependent hybrid": {"electrons": 0.02, "holes": 1.09}, "that hybrid with spin–orbit coupling": {"electrons": 0.034, "holes": 1.098}}, "calculated_alignment": "between straddling and staggered, as one barrier is under 0.1 eV", "layers": [{"material": "SrTiO₃", "is_an_ordered_model_of_an_alloy": false, "strains_along_the_cell_vectors_in_the_plane_percent": [-1.48, -1.48], "principal_strains_in_the_plane_percent": [-1.48, -1.48], "strain_along_the_growth_percent": 1.24, "mean_bonds_A": {"Ti–O": 1.949}, "mean_B_O_B_angles_degrees": {"in the plane": 167.7, "across the plane": 179.8}, "electronic_permittivity_r2scan": 5.64, "share_of_exact_exchange": 0.177, "orbitals_of_the_edges_r2scan": {"valence": {"O 2p": 0.997}, "conduction": {"O 2p": 0.015, "Ti 3d": 0.985}}, "gap_eV": {"r²SCAN": 2.425, "HSE06": 3.509, "dielectric-dependent hybrid": 3.582, "that hybrid with spin–orbit coupling": 3.566}, "structure_before_relaxing_A": {"symbols": ["O", "O", "O", "O", "O", "O", "O", "O", "O", "O", "O", "O", "Ti", "Ti", "Ti", "Ti", "Sr", "Sr", "Sr", "Sr"], "cell": [[5.442, 0.0, 0.0], [0.0, 5.442, 0.0], [0.0, 0.0, 7.882415]], "positions": [[1.22445, 1.49655, -0.197063], [3.94545, 1.22445, 0.197063], [1.49655, 4.21755, -0.197063], [4.21755, 3.94545, 0.197063], [0.272096, 0.0, 1.970604], [2.448904, 2.721, 1.970604], [1.49655, 1.22445, 4.138271], [4.21755, 1.49655, 3.744144], [1.22445, 3.94545, 4.138271], [3.94545, 4.21755, 3.744144], [-0.272096, 0.0, 5.911811], [2.993096, 2.721, 5.911811], [0.0, 0.0, 0.0], [2.721, 2.721, 0.0], [0.0, 0.0, 3.941208], [2.721, 2.721, 3.941208], [2.721, 0.0, 1.970604], [0.0, 2.721, 1.970604], [2.721, 0.0, 5.911811], [0.0, 2.721, 5.911811]]}, "structure_after_relaxing_A": {"symbols": ["O", "O", "O", "O", "O", "O", "O", "O", "O", "O", "O", "O", "Ti", "Ti", "Ti", "Ti", "Sr", "Sr", "Sr", "Sr"], "cell": [[5.442, 0.0, 0.0], [0.0, 5.442, 0.0], [0.0, -0.000713, 7.909042]], "positions": [[1.213353, 1.506935, 7.906395], [3.934353, 1.213351, 0.002647], [1.507647, 4.227935, 7.906395], [4.228647, 3.934351, 0.002647], [0.003741, -0.000178, 1.97726], [2.717259, 2.720822, 1.97726], [1.507647, 1.212995, 3.957168], [4.228647, 1.507292, 3.951874], [1.213353, 3.933995, 3.957168], [3.934353, 4.228292, 3.951874], [5.438259, -0.000535, 5.931781], [2.724741, 2.720465, 5.931781], [0.0, 0.0, 0.0], [2.721, 2.721, 0.0], [0.0, -0.000357, 3.954521], [2.721, 2.720643, 3.954521], [2.720924, -0.000178, 1.97726], [7.6e-05, 2.720822, 1.97726], [2.721076, -0.000535, 5.931781], [-7.6e-05, 2.720465, 5.931781]]}}, {"material": "NaTa₀.₂₅Sb₀.₇₅O₃", "is_an_ordered_model_of_an_alloy": true, "strains_along_the_cell_vectors_in_the_plane_percent": [0.0, 0.0], "principal_strains_in_the_plane_percent": [0.0, 0.0], "strain_along_the_growth_percent": 0.11, "mean_bonds_A": {"Ta–O": 1.975, "Sb–O": 1.978}, "mean_B_O_B_angles_degrees": {"in the plane": 153.3, "across the plane": 153.9}, "electronic_permittivity_r2scan": 3.95, "share_of_exact_exchange": 0.253, "orbitals_of_the_edges_r2scan": {"valence": {"O 2p": 0.998}, "conduction": {"O 2s": 0.198, "O 2p": 0.333, "Ta 6s": 0.019, "Ta 5d": 0.01, "Sb 5s": 0.376, "Na 3s": 0.06}}, "gap_eV": {"r²SCAN": 2.916, "HSE06": 3.915, "dielectric-dependent hybrid": 4.692, "that hybrid with spin–orbit coupling": 4.698}, "structure_before_relaxing_A": {"symbols": ["O", "O", "O", "O", "O", "O", "O", "O", "O", "O", "O", "O", "Ta", "Sb", "Sb", "Sb", "Na", "Na", "Na", "Na"], "cell": [[5.442, 0.0, 0.0], [0.0, 5.442, 0.0], [0.0, 0.0, 7.696]], "positions": [[1.22445, 1.49655, -0.192404], [3.94545, 1.22445, 0.192404], [1.49655, 4.21755, -0.192404], [4.21755, 3.94545, 0.192404], [0.272095, 0.0, 1.924], [2.448905, 2.721, 1.924], [1.22445, 1.49655, 4.040404], [3.94545, 1.22445, 3.655596], [1.49655, 4.21755, 4.040404], [4.21755, 3.94545, 3.655596], [-0.272095, 0.0, 5.772], [2.993095, 2.721, 5.772], [0.0, 0.0, 0.0], [2.721, 2.721, 0.0], [0.0, 0.0, 3.848], [2.721, 2.721, 3.848], [2.721, 0.0, 1.924], [0.0, 2.721, 1.924], [2.721, 0.0, 5.772], [0.0, 2.721, 5.772]]}, "structure_after_relaxing_A": {"symbols": ["O", "O", "O", "O", "O", "O", "O", "O", "O", "O", "O", "O", "Ta", "Sb", "Sb", "Sb", "Na", "Na", "Na", "Na"], "cell": [[5.442, 0.0, 0.0], [0.0, 5.442, 0.0], [-0.002363, 0.013284, 7.704389]], "positions": [[1.141465, 1.591994, 7.413774], [3.857589, 1.146168, 0.296271], [1.582049, 4.309116, 7.408118], [4.298172, 3.86329, 0.290614], [0.407038, 0.08721, 1.931652], [2.258459, 2.843909, 1.929374], [1.108168, 1.61334, 4.182651], [3.828134, 1.123933, 3.50686], [1.611504, 4.331351, 4.197529], [4.331469, 3.841944, 3.521738], [5.032599, -0.073926, 5.772736], [3.181178, 2.611375, 5.775015], [-0.0, -0.0, 0.0], [2.721, 2.721, 0.0], [-0.001181, 0.006642, 3.852194], [2.719819, 2.727642, 3.852194], [2.741958, -0.173879, 1.918118], [-0.039312, 2.549526, 1.922262], [2.697679, 0.187163, 5.786271], [0.03695, 2.905758, 5.782126]]}}], "superlattice": {"thicknesses_A": {"NaTa₀.₂₅Sb₀.₇₅O₃": 21.2, "SrTiO₃": 25.7}, "atoms_held": [1, 3, 6, 8, 11, 14, 17, 20, 23, 26, 29, 31, 34, 36, 39, 42, 45, 48, 51, 53, 56, 59, 63, 66, 70, 73, 76, 79, 82, 85, 89, 92, 95, 98, 102, 105, 108, 111, 115, 118], "structure_before_relaxing_A": {"symbols": ["O", "O", "O", "O", "O", "O", "O", "O", "O", "O", "O", "O", "O", "O", "O", "O", "O", "O", "O", "O", "O", "O", "O", "O", "O", "O", "O", "O", "O", "O", "O", "O", "O", "Ta", "Ta", "Ta", "Sb", "Sb", "Sb", "Sb", "Sb", "Sb", "Sb", "Sb", "Na", "Na", "Na", "Na", "Na", "Na", "Na", "Na", "Na", "Na", "Na", "O", "O", "O", "O", "O", "O", "O", "O", "O", "O", "O", "O", "O", "O", "O", "O", "O", "O", "O", "O", "O", "O", "O", "O", "O", "O", "O", "O", "O", "O", "O", "O", "O", "O", "O", "O", "O", "O", "O", "Ti", "Ti", "Ti", "Ti", "Ti", "Ti", "Ti", "Ti", "Ti", "Ti", "Ti", "Ti", "Ti", "Sr", "Sr", "Sr", "Sr", "Sr", "Sr", "Sr", "Sr", "Sr", "Sr", "Sr", "Sr", "Sr"], "cell": [[5.442, 0.0, 0.0], [0.0, 5.442, 0.0], [-0.006498, 0.034214, 46.891456]], "positions": [[1.13733, 1.612924, 46.600841], [1.141465, 1.591994, 7.413774], [1.139102, 1.605278, 15.118163], [3.855226, 1.159452, 8.00066], [3.852863, 1.172736, 15.705049], [1.577914, 4.330046, 46.595185], [1.582049, 4.309116, 7.408118], [1.579686, 4.3224, 15.112507], [4.295809, 3.876574, 7.995003], [4.293446, 3.889858, 15.699392], [0.407038, 0.08721, 1.931652], [0.404675, 0.100494, 9.636041], [0.402312, 0.113778, 17.34043], [2.258459, 2.843909, 1.929374], [2.256096, 2.857193, 9.633763], [2.253733, 2.870477, 17.338152], [1.108168, 1.61334, 4.182651], [1.105805, 1.626624, 11.88704], [1.103442, 1.639908, 19.591429], [3.828134, 1.123933, 3.50686], [3.825771, 1.137217, 11.211249], [3.823408, 1.150501, 18.915638], [1.611504, 4.331351, 4.197529], [1.609141, 4.344635, 11.901918], [1.606778, 4.357919, 19.606307], [4.331469, 3.841944, 3.521738], [4.329106, 3.855228, 11.226127], [4.326743, 3.868512, 18.930516], [5.032599, 5.368074, 5.772736], [5.030236, 5.381358, 13.477125], [3.181178, 2.611375, 5.775015], [3.178815, 2.624659, 13.479404], [3.176452, 2.637943, 21.183793], [-0.0, -0.0, 0.0], [5.439637, 0.013284, 7.704389], [5.437274, 0.026568, 15.408778], [2.718637, 2.734284, 7.704389], [2.716274, 2.747568, 15.408778], [5.440819, 0.006642, 3.852194], [5.438456, 0.019926, 11.556583], [5.436093, 0.03321, 19.260972], [2.719819, 2.727642, 3.852194], [2.717456, 2.740926, 11.556583], [2.715093, 2.75421, 19.260972], [2.741958, 5.268121, 1.918118], [2.739595, 5.281405, 9.622507], [2.737232, 5.294689, 17.326896], [5.402688, 2.549526, 1.922262], [5.400325, 2.56281, 9.626651], [5.397962, 2.576094, 17.33104], [2.697679, 0.187163, 5.786271], [2.695316, 0.200447, 13.49066], [0.03695, 2.905758, 5.782126], [0.034587, 2.919042, 13.486515], [0.032224, 2.932326, 21.190904], [1.206855, 1.544001, 23.161683], [1.206855, 1.543288, 31.070725], [1.206855, 1.542575, 38.979767], [3.927855, 1.249704, 23.166977], [3.927855, 1.248991, 31.076019], [3.927855, 1.248278, 38.985061], [3.934353, 1.213351, 0.002647], [1.501149, 4.265001, 23.161683], [1.501149, 4.264288, 31.070725], [1.501149, 4.263575, 38.979767], [4.222149, 3.970704, 23.166977], [4.222149, 3.969991, 31.076019], [4.222149, 3.969278, 38.985061], [4.228647, 3.934351, 0.002647], [-0.002757, 0.036175, 25.14159], [-0.002757, 0.035462, 33.050632], [-0.002757, 0.034749, 40.959674], [2.710761, 2.757175, 25.14159], [2.710761, 2.756462, 33.050632], [2.710761, 2.755749, 40.959674], [1.501149, 1.249348, 27.121498], [1.501149, 1.248635, 35.03054], [1.501149, 1.247922, 42.939582], [4.222149, 1.543645, 27.116204], [4.222149, 1.542932, 35.025246], [4.222149, 1.542219, 42.934288], [1.206855, 3.970348, 27.121498], [1.206855, 3.969635, 35.03054], [1.206855, 3.968922, 42.939582], [3.927855, 4.264645, 27.116204], [3.927855, 4.263932, 35.025246], [3.927855, 4.263219, 42.934288], [5.431761, 0.036531, 21.187069], [5.431761, 0.035818, 29.096111], [5.431761, 0.035105, 37.005153], [5.431761, 0.034392, 44.914195], [2.718243, 2.756818, 29.096111], [2.718243, 2.756105, 37.005153], [2.718243, 2.755392, 44.914195], [5.435502, 0.036353, 23.16433], [5.435502, 0.03564, 31.073372], [5.435502, 0.034927, 38.982414], [2.714502, 2.757353, 23.16433], [2.714502, 2.75664, 31.073372], [2.714502, 2.755927, 38.982414], [2.721, 2.721, 0.0], [5.435502, 0.035996, 27.118851], [5.435502, 0.035283, 35.027893], [5.435502, 0.03457, 42.936935], [2.714502, 2.756996, 27.118851], [2.714502, 2.756283, 35.027893], [2.714502, 2.75557, 42.936935], [2.714426, 0.036175, 25.14159], [2.714426, 0.035462, 33.050632], [2.714426, 0.034749, 40.959674], [5.435578, 2.757175, 25.14159], [5.435578, 2.756462, 33.050632], [5.435578, 2.755749, 40.959674], [2.714578, 0.036531, 21.187069], [2.714578, 0.035818, 29.096111], [2.714578, 0.035105, 37.005153], [2.714578, 0.034392, 44.914195], [5.435426, 2.756818, 29.096111], [5.435426, 2.756105, 37.005153], [5.435426, 2.755392, 44.914195]]}, "structure_after_relaxing_A": {"symbols": ["O", "O", "O", "O", "O", "O", "O", "O", "O", "O", "O", "O", "O", "O", "O", "O", "O", "O", "O", "O", "O", "O", "O", "O", "O", "O", "O", "O", "O", "O", "O", "O", "O", "Ta", "Ta", "Ta", "Sb", "Sb", "Sb", "Sb", "Sb", "Sb", "Sb", "Sb", "Na", "Na", "Na", "Na", "Na", "Na", "Na", "Na", "Na", "Na", "Na", "O", "O", "O", "O", "O", "O", "O", "O", "O", "O", "O", "O", "O", "O", "O", "O", "O", "O", "O", "O", "O", "O", "O", "O", "O", "O", "O", "O", "O", "O", "O", "O", "O", "O", "O", "O", "O", "O", "O", "Ti", "Ti", "Ti", "Ti", "Ti", "Ti", "Ti", "Ti", "Ti", "Ti", "Ti", "Ti", "Ti", "Sr", "Sr", "Sr", "Sr", "Sr", "Sr", "Sr", "Sr", "Sr", "Sr", "Sr", "Sr", "Sr"], "cell": [[5.442, 0.0, 0.0], [0.0, 5.442, 0.0], [-0.006498, 0.034214, 46.891456]], "positions": [[1.197441, 1.551783, 46.66591], [1.141465, 1.591994, 7.413774], [1.133774, 1.607941, 15.108531], [3.855226, 1.159452, 8.00066], [3.839034, 1.160448, 15.684193], [1.533585, 4.252511, 46.664859], [1.582049, 4.309116, 7.408118], [1.581571, 4.325205, 15.141738], [4.295809, 3.876574, 7.995003], [4.298576, 3.882375, 15.697859], [0.358106, 0.062464, 1.945386], [0.404675, 0.100494, 9.636041], [0.353206, 0.163658, 17.340574], [2.37064, 2.787621, 1.9291], [2.256096, 2.857193, 9.633763], [2.282894, 2.799942, 17.333599], [1.101161, 1.607361, 4.176643], [1.105805, 1.626624, 11.88704], [1.091689, 1.659287, 19.614604], [3.810861, 1.089763, 3.53106], [3.825771, 1.137217, 11.211249], [3.778819, 1.102134, 19.05262], [1.614928, 4.32584, 4.185973], [1.609141, 4.344635, 11.901918], [1.652728, 4.409008, 19.436823], [4.350114, 3.813673, 3.538628], [4.329106, 3.855228, 11.226127], [4.336184, 3.857767, 18.932621], [5.030597, 5.35929, 5.782177], [5.030236, 5.381358, 13.477125], [3.179925, 2.606675, 5.780408], [3.178815, 2.624659, 13.479404], [3.0033, 2.795507, 21.198473], [-0.000289, -0.029783, 0.022442], [5.439637, 0.013284, 7.704389], [5.430162, 0.032687, 15.406614], [2.718637, 2.734284, 7.704389], [2.718217, 2.744741, 15.403127], [5.433784, -0.002552, 3.867725], [5.438456, 0.019926, 11.556583], [5.440832, 0.027536, 19.26782], [2.724821, 2.716791, 3.859805], [2.717456, 2.740926, 11.556583], [2.712322, 2.757264, 19.260893], [2.730323, 5.291641, 1.862696], [2.739595, 5.281405, 9.622507], [2.721426, 5.310615, 17.332271], [5.419477, 2.58291, 1.866661], [5.400325, 2.56281, 9.626651], [5.420536, 2.596459, 17.324214], [2.695686, 0.181559, 5.780846], [2.695316, 0.200447, 13.49066], [0.036746, 2.900084, 5.779256], [0.034587, 2.919042, 13.486515], [-0.019529, 2.826113, 21.453137], [1.306733, 1.450101, 23.082281], [1.206855, 1.543288, 31.070725], [1.207667, 1.538819, 38.955975], [4.021484, 1.356864, 23.303829], [3.927855, 1.248991, 31.076019], [3.939807, 1.257803, 38.997428], [3.885557, 1.162354, 0.107748], [1.400321, 4.175663, 23.147052], [1.501149, 4.264288, 31.070725], [1.49476, 4.265762, 38.955053], [4.090465, 4.108794, 23.352809], [4.222149, 3.969991, 31.076019], [4.215923, 3.984091, 38.996726], [4.259342, 3.862911, 0.104393], [0.095568, 0.069453, 25.16004], [-0.002757, 0.035462, 33.050632], [0.053266, 0.032602, 40.951664], [2.615192, 2.738332, 25.161601], [2.710761, 2.756462, 33.050632], [2.656498, 2.756136, 40.936557], [1.490029, 1.264397, 27.190822], [1.501149, 1.248635, 35.03054], [1.447008, 1.297541, 42.97999], [4.205919, 1.529453, 27.095105], [4.222149, 1.542932, 35.025246], [4.184304, 1.504252, 42.843631], [1.220547, 3.987478, 27.162477], [1.206855, 3.969635, 35.03054], [1.249408, 4.023549, 42.983462], [3.948475, 4.248932, 27.080097], [3.927855, 4.263932, 35.025246], [3.965886, 4.231384, 42.845545], [5.214199, -0.081139, 21.202717], [5.406087, 0.033905, 29.102873], [5.431761, 0.035105, 37.005153], [5.281976, 0.021082, 44.906808], [2.742867, 2.768129, 29.103008], [2.718243, 2.756105, 37.005153], [2.85547, 2.740166, 44.875176], [5.423752, 0.060248, 23.211777], [5.435502, 0.03564, 31.073372], [5.440932, 0.037534, 38.950666], [2.720711, 2.789781, 23.204122], [2.714502, 2.75664, 31.073372], [2.709151, 2.758949, 38.996794], [2.682742, 2.694132, 0.074442], [5.442953, 0.04124, 27.133718], [5.435502, 0.035283, 35.027893], [5.426478, 0.0403, 42.868344], [2.705929, 2.757759, 27.129396], [2.714502, 2.756283, 35.027893], [2.723805, 2.762658, 42.967896], [2.713983, 0.048945, 25.167315], [2.714426, 0.035462, 33.050632], [2.712948, 0.043347, 40.942064], [5.430699, 2.770233, 25.135257], [5.435578, 2.756462, 33.050632], [5.436726, 2.763242, 40.942427], [2.697006, 0.106152, 21.390491], [2.719808, 0.029944, 29.101575], [2.714578, 0.035105, 37.005153], [2.709982, 0.053773, 44.845311], [5.433325, 2.753536, 29.096747], [5.435426, 2.756105, 37.005153], [5.43162, 2.766602, 44.845553]]}}, "run_times": ["r²SCAN relaxation of a strained layer in the DFT code, 4 runs (20 atoms): 37 to 72 s each on 16 vCPUs (Intel Xeon).", "r²SCAN bands and permittivity of a strained layer in the DFT code, 2 runs (20 atoms): 89 to 130 s each on 16 vCPUs (AMD EPYC, Intel Xeon).", "r²SCAN, HSE06, dielectric-dependent hybrid and spin–orbit levels of a strained layer in the DFT code, 2 runs (20 atoms): 117 to 168 s each on 16 vCPUs (AMD EPYC, Intel Xeon).", "r²SCAN relaxation of the superlattice (120 atoms): 242 s on 16 vCPUs (Intel Xeon)."]}